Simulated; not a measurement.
{"formula": "CaVF6", "space_group": "P-1", "property": "electronic permittivity and Born charges", "method": {"name": "HSE06 perturbation theory, with the ions held, on the structure from r²SCAN+U (U = 1 eV on V), in its magnetic order", "program": "dft", "known_error": "In our tests of HSE06 on 15 magnetic insulators, beside four in which it gave no value or didn't finish, the electronic permittivity was typically 6% from the measured one, and no crystal's mean error was much over 10%, except in two compounds of Eu, whose values were 20 and 51% too high."}, "notes": ["The indices and the reflectance, at normal incidence, hold well below the gap and above the vibrations, and the polarisability is by Clausius and Mossotti's relation. A single permittivity is a mean over directions, and the single index and the reflectance follow from the mean electronic permittivity. The principal indices are listed lowest first, and the birefringence is their spread.", "Tensors have x along a and y in the plane of a and b, and a Born tensor is that of the atom at its site's listed position, with a row for each direction of the field. An element's sites are numbered in the structure's order.", "The structure's stability wasn't tested in HSE06.", "The remaining notes are on the crystal's structure and ground state.", "The crystal's structure is within 0.1 Å of space group R-3.", "In our tests on five chlorides and bromides, the gap in r²SCAN with a U was up to 1.5 eV too narrow. We have tested no fluoride, whose gap may be several eV too narrow.", "r²SCAN+U can choose the wrong magnetic order, or give one to a crystal that really has none.", "A U can give moments to a compound with one d electron that really has none, as it does the metal SrVO₃, and VO₂, whose ions really pair.", "With a U, an order of the d orbitals can distort a crystal far more than it really does."], "caution": "Some of these results are doubtful; see the notes after them.", "structure": {"cell": {"a": 5.362, "b": 5.362, "c": 5.699, "alpha": 62.13, "beta": 62.45, "gamma": 60.53}, "sites": [["Ca", "1a", 0, 0, 0], ["V", "1h", 0.5, 0.5, 0.5], ["F", "2i", 0.1669, 0.3909, 0.7204], ["F", "2i", 0.2789, 0.8379, 0.2733], ["F", "2i", 0.3843, 0.7168, 0.7278]], "relaxed_in": "r²SCAN+U (U = 1 eV on V)", "starting_structure": "a calculated one from the Materials Project"}, "values": {"electronic_permittivity": 2.16, "refractive_index": 1.47, "principal_refractive_indices": [1.465, 1.467, 1.478], "birefringence": 0.013, "reflectance_below_the_gap": 0.036, "electronic_polarisability_Å3_per_formula_unit": 8.01, "electronic_permittivity_tensor": [[2.15, 0, 0], [0, 2.15, 0.01], [0, 0.01, 2.18]], "born_charges_e": [{"site": "Ca", "mean": 2.65, "tensor": [[2.59, 0.3, 0.01], [-0.3, 2.57, -0.01], [0.03, 0.01, 2.78]]}, {"site": "V", "mean": 4.33, "tensor": [[4.33, -0.18, -0.07], [0.31, 4.29, 0.09], [-0.07, 0.09, 4.35]]}, {"site": "F1", "mean": -1.16, "tensor": [[-1.6, -0.31, 0.78], [-0.29, -0.73, 0.23], [0.76, 0.24, -1.17]]}, {"site": "F2", "mean": -1.16, "tensor": [[-1.16, 0.49, -0.57], [0.52, -1.09, 0.53], [-0.58, 0.51, -1.21]]}, {"site": "F3", "mean": -1.17, "tensor": [[-0.7, -0.24, -0.17], [-0.23, -1.61, -0.8], [-0.16, -0.8, -1.19]]}]}, "ground_state": {"method": "r²SCAN+U", "program": "dft", "energy_above_hull_meV_per_atom": 0, "magnetic_order": "ferromagnetic", "kind_of_order_is_decided_in_this_method": false}, "notes_on_the_results": {"notes": ["Where the gap without exact exchange is narrow or closed, as it is here, HSE06's electronic permittivity can be far off.", "The remaining notes are on the crystal's structure and ground state.", "The crystal's relaxation began in space group R-3 with 8 atoms in the primitive cell, and didn't keep that symmetry.", "The magnetic order is undecided, since the lowest states are too close to rank with confidence.", "The gap depends on the order: in r²SCAN+U and on the same k-points, another state, with opposed spins and no net moment, has a gap that is 0.07 eV wider."]}, "run_times": {"this_property": ["HSE06 single point (8 atoms, 4×4×4 k-mesh, spin-polarised): 2.6 min on 16 vCPUs (AMD EPYC).", "HSE06 DFPT permittivity and Born charges with their ground state (8 atoms, 4×4×4 k-mesh, further k-points of its own for the field's response, spin-polarised): 4.2 min on 16 vCPUs (Intel Xeon).", "Together these used 1.8 vCPU-hours."]}}